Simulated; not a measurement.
{"material": "amorphous Si₅₅Al₂₇B₁₁Ti₇ oxide", "nominal_atomic_percent": {"Al": 9.61, "B": 3.91, "O": 64.41, "Si": 19.57, "Ti": 2.49}, "how_its_cells_were_made": "The learned potential PET-MAD-S 1.6 cooled 6 melts of about 101 atoms (starting temperature 4200 to 4500 K) at 120 K/ps, with its pressure corrected to DFT's, to 45% of their starting temperature, and then to 300 K in a few ps. VASP, in r²SCAN+rVV10 without spin, then relaxed each glass's atoms and volume at 0 K. Springs kept the hot anions from pairing. So fast a quench leaves more disorder than a real glass has, and the composition may really crystallise or unmix.", "cell": "Number 1 of 6. One cell's values scatter about the glass's.", "atoms_in_the_cell": {"Al": 10, "B": 4, "O": 65, "Si": 20, "Ti": 2}, "structure": {"method": "A learned potential's quench, last relaxed in r²SCAN+rVV10 by our DFT code.", "cubic_cell_side_angstrom": 11.024, "positions_angstrom": {"Al": [[7.59, 2.9, 0.1], [9.69, 0.9, 9.76], [10.07, 9.45, 0.28], [0.94, 3.37, 6.22], [1.28, 0.88, 10.83], [0.86, 8.84, 7.34], [3.61, 1.86, 4.96], [10.26, 5.3, 8.33], [4.25, 5.32, 8.42], [5.01, 6.07, 3.09]], "B": [[7.7, 6.69, 2.19], [5.45, 3.69, 6.15], [3.27, 10.29, 8.29], [3.06, 10.16, 5.91]], "O": [[4.4, 10.9, 7.87], [6.16, 9.28, 5.03], [2.85, 10.17, 9.57], [8.62, 2.24, 9.73], [9.75, 6.73, 7.51], [6.56, 10.0, 0.21], [10.54, 1.32, 0.33], [0.78, 9.93, 0.06], [1.03, 7.48, 6.37], [4.98, 2.34, 6.09], [8.91, 10.33, 10.06], [10.15, 2.11, 2.95], [9.13, 4.07, 7.85], [10.06, 5.38, 10.06], [9.8, 7.83, 10.91], [4.68, 2.23, 9.19], [3.77, 4.5, 9.91], [2.49, 5.69, 5.39], [2.96, 0.4, 5.57], [4.75, 6.53, 1.42], [6.81, 1.56, 0.8], [0.55, 3.49, 1.16], [2.31, 5.42, 0.81], [8.66, 9.72, 4.33], [0.93, 8.41, 9.0], [0.76, 4.87, 7.28], [2.17, 2.19, 9.97], [6.76, 0.35, 8.98], [7.71, 7.98, 2.57], [8.92, 3.38, 1.06], [8.82, 1.86, 5.21], [6.31, 4.16, 5.17], [6.98, 3.94, 9.77], [0.03, 10.25, 6.8], [2.45, 3.24, 5.18], [8.54, 4.04, 3.81], [6.86, 5.8, 3.07], [6.82, 8.73, 9.05], [4.05, 2.65, 0.76], [7.4, 0.04, 6.34], [2.52, 9.76, 7.23], [7.14, 6.48, 7.78], [2.86, 6.21, 7.93], [7.28, 2.39, 7.45], [3.78, 1.87, 3.27], [7.02, 10.6, 2.61], [4.67, 0.19, 1.51], [4.06, 4.69, 3.5], [5.13, 8.0, 7.06], [8.14, 6.16, 5.38], [2.16, 0.88, 1.31], [5.05, 6.66, 9.33], [0.29, 0.54, 9.15], [0.9, 1.85, 6.97], [8.29, 6.1, 1.14], [10.84, 6.0, 1.5], [9.47, 1.04, 7.68], [3.58, 9.13, 5.22], [9.46, 9.88, 1.81], [5.04, 4.45, 7.17], [4.94, 7.05, 4.5], [10.74, 3.62, 5.08], [2.75, 7.92, 10.9], [8.19, 8.54, 6.57], [1.43, 4.81, 3.21]], "Si": [[8.24, 9.54, 2.77], [6.03, 7.51, 8.34], [7.25, 10.08, 9.8], [3.6, 1.4, 1.76], [4.95, 8.29, 5.46], [7.99, 3.34, 8.67], [0.07, 0.64, 7.52], [9.75, 6.31, 0.32], [1.79, 6.14, 6.76], [9.61, 2.91, 4.24], [10.25, 2.58, 1.39], [1.02, 4.95, 1.66], [2.65, 4.62, 4.22], [7.47, 5.02, 4.46], [6.25, 0.15, 1.3], [7.62, 9.64, 5.55], [1.81, 9.01, 10.18], [8.36, 6.95, 6.8], [8.28, 1.35, 6.6], [3.57, 2.9, 10.27]], "Ti": [[5.51, 1.28, 8.0], [3.66, 6.34, 0.06]]}}, "density": {"method": "The volume that VASP's r²SCAN+rVV10 gave after the learned potential's quench.", "known_error": "It was 4% from the measured density (root mean square) in 45 oxide glasses and dense films.", "g_per_cm3": 2.49}, "thermal_conductivity": {"method": "Calculated by the harmonic theory of Allen and Feldman, in r²SCAN+rVV10 without spin, by our plane-wave PAW DFT code. That relaxed the cell's atoms again at its volume, to 0.003 eV/Å, and found its force constants by perturbation theory, at 500 eV and Γ. They were interpolated to 4×4×4 wavevectors, with the long-ranged forces of the Born charges. A mode's diffusivity sums its couplings to the others by the heat flux, and we gave that sum's delta function a Gaussian's standard deviation of 1.5 meV, which is four spacings of the lower half of the modes. The modes have Bose–Einstein statistics, and the structure is frozen at every temperature. Anharmonicity, the long free paths of sound waves, any electrons' heat and a film's interfaces are left out.", "known_error": "It usually reads low, and it failed its check on films. For about 55 bulk oxide glasses at room temperature, it gave a median 0.8 of the measured value, and 0.65 to 1.1 for eight in ten. About a quarter of those were measured as diffusivities, which we multiplied by our own heat capacities. For 19 oxide and nitride films the median was 0.8 too, but that range was 0.5 to 1.6, and it predicted the changes between one laboratory's films no better than assuming none. In–Zn and In–Ga–Zn oxides read 0.45 to 0.75, and no oxide of Hf or Zr could be checked. Other temperatures are nearly unchecked, and the cold values can be much lower still, as Si₃N₄'s was at 100 K.", "at_300_k_w_per_m_k": 0.905, "along_x_y_and_z_at_300_k_w_per_m_k": [0.815, 0.924, 0.975], "by_temperature_w_per_m_k": {"100 K": 0.446, "150 K": 0.624, "200 K": 0.748, "250 K": 0.838, "300 K": 0.905, "400 K": 0.997, "500 K": 1.05, "600 K": 1.09}}, "dielectric_response": {"method": "Perturbation theory in r²SCAN+rVV10 by our DFT code, on a shifted 2×2×2 mesh, with the ions' part from the harmonic modes at Γ. One soft mode can dominate that part in a cell.", "known_error": "These weren't themselves checked against measurements. In 356 oxide cells both constants were a median 2% above those of a method in VASP, whose static constant erred by about 25% against measured oxides. That one was 1.6 to 1.8 times too high for five of nine films with much La or Zr, and only 0.4 to 0.6 of the four highest measured constants, those of Nb₂O₅, SrTa₂O₆, LaLuO₃ and a bismuth borate.", "electronic_dielectric_constant": 2.44, "static_dielectric_constant": 5.16, "mean_born_charges_e": {"Al": 2.77, "B": 2.33, "O": -1.7, "Si": 3.26, "Ti": 3.98}}, "run_times": ["r²SCAN+rVV10 relaxation, perturbation theory with a field and Allen–Feldman sums in our DFT code (101 atoms): 437 s on 16 vCPUs (Intel Xeon)."]}